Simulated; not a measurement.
{"formula": "Rh3Zn", "space_group": "Cmmm", "property": "plasma frequency and Fermi velocity", "method": {"name": "r²SCAN", "program": "The DFT code and BoltzTraP2 26.3.1", "known_error": "In our tests on 28 metals, its plasma frequencies missed the measured ones by 13% in the median and were mostly too high, most of all in the magnets Fe and FeSn, at 1.7 and 2.6 times the measured."}, "notes": ["BoltzTraP2 interpolated the bands from 558 irreducible k-points. The sums over the Fermi surface are at 300 K, without spin–orbit coupling. The plasma frequency is Drude's, unscreened. All electrons are taken to have one mean free path λ, which isn't calculated. Correlations that make electrons heavier are left out."], "values": {"plasma_frequency_eV": 6.95, "rms_fermi_velocity_1e5_m_per_s": 5.5, "resistivity_times_mean_free_path_1e-16_ohm_m2": 5.99, "lowest_plasma_frequency_eV": 6.13, "highest_plasma_frequency_eV": 8.13, "resistivity_times_mean_free_path_along_best_axis_1e-16_ohm_m2": 4.63, "resistivity_times_mean_free_path_along_worst_axis_1e-16_ohm_m2": 7.28}, "structure": {"cell": {"a": 5.331, "b": 7.583, "c": 2.697}, "sites": [["Rh", "2a", 0, 0, 0], ["Rh", "4f", 0.25, 0.25, 0.5], ["Zn", "2b", 0.5, 0, 0]], "relaxed_in": "r²SCAN", "starting_structure": "a calculated one from the Alexandria database"}, "ground_state": {"method": "r²SCAN", "program": "dft", "energy_above_hull_meV_per_atom": 57, "magnetic_order": "none"}, "notes_on_the_results": {"notes": ["The plasma frequency is 8.13 eV along c, 6.42 along a and 6.13 along b, with a root mean square of 6.95. On their own k-mesh, these sums have 0.83 states per eV and atom at the Fermi level.", "The resistivity times λ is 4.63 × 10⁻¹⁶ Ω m² along c, 6.77 along a and 7.28 along b, with a harmonic mean of 5.99.", "The remaining notes are on the crystal's structure and ground state.", "Another structure of this formula, one from the Materials Project in space group I4/mmm, lies 41 meV per atom below the crystal."]}, "run_times": {"this_property": ["r²SCAN single point with band energies, 3 runs (4 atoms, 864 k-points): from 14 s (bands at 230 k-points) to 25 s (bands at 558 k-points) on 4 vCPUs (Intel Xeon), summing to 62 s.", "BoltzTraP2, band interpolation and Boltzmann transport, 2 runs (4 atoms, 8 bands): 9 s (230 irreducible k-points) and 11 s (558 irreducible k-points) on 4 vCPUs (AMD EPYC).", "Together these used 5.5 vCPU-minutes."]}}